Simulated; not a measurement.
{"reaction": "[SbCl₅(H₂O)] + Cl⁻ ⇌ [SbCl₆]⁻ + H₂O", "what": "Binding of Cl⁻, to give Sb(V) with 6 × chloride, at a net charge of −1", "ligand": {"name": "chloride", "as_a_neutral_molecule": "HCl", "SMILES_without_its_movable_protons,_and_with_its_donors_numbered": "[Cl-:1]"}, "about": "An equilibrium in water at 25 °C and infinite dilution, of the sort that decides what wet etches, cleans and polishes dissolve and keep in solution. A complex here has one central atom, and is given in its lowest form found, with whatever number of bound waters that has. Ions and ligands are crossed to fill series, so many of these species would really precipitate, polymerise or react further, or form too slowly to be seen, and none of that is considered.", "series": ["Binding of Cl⁻, to give M(V) with 6 × chloride, at a net charge of −1", "Binding of L, with a charge of −1, to give Sb(V) with 6 × L, at a net charge of −1", "Binding of Cl⁻, to give Sb(V) with n × chloride, at a net charge of +5 − n"], "method": {"solvent": "There are two models of the water, both inside a continuum. The fuller one gives each solute 12 explicit outer waters, beyond any that are bound to its centre. The other has no outer waters. The continuum has no hydrogen bonds, and hydrates small or highly charged ions too weakly, so without outer waters a reaction that neutralises charge is often too favourable by many powers of ten.", "structures": "The learned potential OrbMol-v2, with a cheap continuum and corrections from DFT, searched the number of bound waters, the donors, the protons' places, the shape and the conformation. The lowest forms were then relaxed in B3LYP-D4 by PySCF, in C-PCM water with SMD's radii, with def2-SVP on H to F, def2-TZVP on heavier atoms (less the main groups' f functions), and diffuse functions on N, chalcogens and halogens. They were ranked by their free energy in ωB97M-V, the main method, less 8 kJ/mol for each bound water, which is our estimate of its gain from outer waters. The lowest was given outer waters, as were any close second and any likely form with one or two more bound waters, which may last only among outer ones. The lowest of those was then taken, by that method and the potential's vibrations, or by DFT's own where those were in doubt. It's used in every method. The model with no outer waters uses the form from which that cluster was begun, which needn't be its own lowest. Except under its clusters, a species is described below as it is with no outer waters.", "outer_waters": "The learned potential searched about 250 arrangements of the outer waters on that form, and B3LYP-D4 relaxed the whole of the likeliest cluster in which the solute keeps its protons and ligands. Its vibrations are from one-sided differences of DFT's forces, less the potential's estimate of their anharmonic error. A solute X has the chemical potential of X(H₂O)₁₂, less that of (H₂O)₁₂ at a twelfth of the liquid's concentration. One minimum so stands for the liquid's many arrangements. Bound waters may come off as it relaxes, which leaves more than 12 outer ones, and those further ones are subtracted at water's own chemical potential. The solute's conformation isn't searched again among the waters, so it may keep an inner hydrogen bond that they would really open. A free ligand, or an ion with only water's ligands, usually has the mean of two or three independent searches. Any CCSD(T) value with outer waters is ωB97M-V's, plus what CCSD(T) changes in the reaction without them, in which each proton is for this counted as H₃O⁺ less H₂O. There is none if a species has another form among the waters.", "free_energies": "All methods share the terms for nuclear motion: a rigid rotor with B3LYP-D4's unscaled harmonic vibrations, from differences of its forces, with Grimme's free-rotor entropy for modes under about 100 cm⁻¹. Small imaginary wavenumbers, which waters' nearly free turns often give, count as real. The terms include the spin's multiplicity and the symmetry number, which for a complex and its clusters is that of its donors on the nearest ideal polyhedron, halved if it's chiral and its ligand isn't. A linear complex has the whole molecule's, if that is larger. Other forms, conformers and orbital degeneracy aren't counted. Solutes are at 1 mol/L, and water is the pure liquid.", "energies": "Final energies are single points by PySCF, in the def2-TZVPD basis with density fitting, in SMD's continuum of water at 25 °C, with SMD18's radii for Br and I and at least 2 Å for each metal. Elements past Kr have def2's scalar-relativistic core potentials, and there is no other relativity, no spin–orbit coupling and no counterpoise correction. The second continuum is C-PCM, with 1.2 times the van der Waals radii (1.32 Å for H, and at least 2.4 Å for metals) and no surface tensions. The values in a vacuum are on the same structures. There most ions with two or more negative charges don't bind their last electrons, which only the basis holds in. CCSD(T) is a composite estimate of its basis limit in a vacuum, with ωB97M-V's solvation energy added: Hartree–Fock in quadruple zeta, MP2's correlation extrapolated from triple and quadruple zeta (both by PySCF), and Psi4's DLPNO-CCSD(T) less its local MP2 in triple zeta, with its normal cut-offs, but for a tight one on pairs and looser ones on triples. The bases are jun-cc-pV(n+d)Z for H, B to F and Al to Cl, cc-pwCVnZ for the d block, and aug-cc-pwCVnZ less its highest diffuse shell for the heavier p block, with core potentials from Cu on. The d block's outer cores and the heavier p block's d shells are correlated, and other cores are frozen. On 14 small reactions of ours, the local approximation was 0.014 eV (0.6% of their mean size) from canonical CCSD(T) on average, and at most 0.04 eV (3%), and bound every complex a little too weakly.", "water": "With outer waters, a water molecule's chemical potential is the step from (H₂O)₁₂ to (H₂O)₁₃, by the means of about 16 searches of each. Without them, it's that of one molecule in the continuum, at 55.34 mol/L.", "properties": "Charges, spins and Wiberg's bond orders are of ωB97M-V's orbitals in SMD, in intrinsic atomic orbitals that are built on the free atoms' Hartree–Fock orbitals. The frontier levels are that calculation's too, where the lowest empty one is often a diffuse state, and the dipole is about the centre of mass.", "tests": "Of 464 species that were searched again with twice the starts, 13 came out over 14 kJ/mol lower with outer waters, which is 2.5 powers of ten in a constant, and 13 as much higher. The largest fall was 25 kJ/mol. Of 925 searches of outer waters on ions that had several, 1 ended over 25 kJ/mol above their middle one, or the lower of two. Such a stray is left out, but wouldn't be noticed in a complex with a ligand, which nearly always has only one. In 189 reactions with no outer waters, ωB97M-V/def2-QZVPPD was 2.9 kJ/mol from the main method on average (4.2% of their free energies' mean size). In 189 reactions with no outer waters, ωB97M-V by Psi4 was 0.9 kJ/mol from the main method on average (1.3% of their free energies' mean size).", "runs": "The runs below include those on rival forms, whose warnings needn't apply to the forms that are used."}, "no_value_with_outer_waters": "No cluster of [SbCl₅(H₂O)] lasted in DFT: in 5 attempts, a hydroxide or hydronium ion split off.", "results": [{"model": "with no outer waters", "equation": "[SbCl₅(H₂O)] + Cl⁻ ⇌ [SbCl₆]⁻ + H₂O", "known_error": "Against 553 binding constants that were measured, or follow from measured constants, ωB97M-V's values with no outer waters were 9.3 powers of ten off on average (185% of their mean size), with a mean error of +9.3. The other methods' average misses were: PBE0-D3(BJ) 10.0, r²SCAN-D4 10.1, LC-ωPBE-D3(BJ) 10.4, CCSD(T) 9.1 (on 188). Between like-charged cases that differ only in the ion or the ligand, the 2741 changes were off by 121% of their measured mean size, and 93% of the 1754 of a power of ten or more had the right sign. Within one oxidation state, the 2708 changes were off by 120% of their measured mean size, and 93% of the 1736 of a power of ten or more had the right sign. The check of ωB97M-V, whose marks were 2 powers of ten, 50% and 85%, was missed. For the 270 with a ligand that we class, like this one, as binding by one donor, the mean error was +6.9, with a standard deviation of 5.1. For the 16 with this case's charges, the mean error was +8.7, with a standard deviation of 4.2. For the 39 with this ligand, the mean error was +8.3, with a standard deviation of 4.2. Too few have this ion to give an error for those.", "log₁₀ K of binding": {"ωB97M-V": 14.4, "PBE0-D3(BJ)": 15.5, "r²SCAN-D4": 15.1, "LC-ωPBE-D3(BJ)": 14.8, "CCSD(T)": 15.9}, "agreement": "The 5 methods agree in sign, and span 1.5, or 10% of ωB97M-V's value. They share the structures and the model of the water, whose errors aren't in that spread.", "in_another_continuum": {"ωB97M-V in C-PCM": 11.8}}], "free_energy's_parts_kJ_per_mol": {"ωB97M-V energy in a vacuum": -217.6, "ωB97M-V SMD solvation": 135.8, "B3LYP-D4 nuclear motion, with spin and symmetry": -0.4, "total with no outer waters": -82.3}, "species": [{"species": "[SbCl₅(H₂O)]", "spin": "singlet", "coordination_number": 6, "shape": "octahedral", "opposite_each_other": ["Cl and Cl", "Cl and Cl", "Cl and H₂O"], "bonds_to_the_centre": [{"donor": "Cl", "B3LYP-D4_lengths_Å": [2.379, 2.394, 2.396, 2.397, 2.398], "ωB97M-V_bond_orders": [0.69, 0.67, 0.67, 0.67, 0.67]}, {"donor": "H₂O", "B3LYP-D4_lengths_Å": [2.255], "ωB97M-V_bond_orders": [0.29]}], "ωB97M-V_charges_e": {"Sb": 1.67, "Cl, on average": -0.38, "H₂O": 0.23}, "most_positive_proton": {"on": "O", "ωB97M-V_charge_e": 0.459, "B3LYP-D4_bond_length_Å": 0.977}, "ωB97M-V_levels_eV": {"highest filled": -11.027, "lowest empty": -2.605}, "ωB97M-V_dipole_D": 7.69, "ωB97M-V_SMD_solvation_energy_kJ_per_mol": -59.4, "CCSD_T1_diagnostic": 0.0117, "B3LYP-D4_zero_point_energy_kJ_per_mol": 81.6, "symmetry_number": 4, "searched": {"relaxations by the learned potential": 176, "constitutions ranked by DFT": 3, "forms that DFT began to relax": 7}}, {"species": "Cl⁻", "spin": "singlet", "ωB97M-V_most_negative_donor's_charge_e": -1.0, "ωB97M-V_levels_eV": {"highest filled": -8.9, "lowest empty": 2.17}, "ωB97M-V_dipole_D": 0.0, "ωB97M-V_SMD_solvation_energy_kJ_per_mol": -269.7, "CCSD_T1_diagnostic": 0.0066, "B3LYP-D4_zero_point_energy_kJ_per_mol": 0.0, "symmetry_number": 1, "its_clusters_with_outer_waters": [{"hydrogen_bonds_given_to_the_outer_waters": 0, "hydrogen_bonds_taken_from_them": 4, "ωB97M-V_charge_on_them_e": -0.25, "ωB97M-V_chemical_potential_less_that_with_no_outer_waters_kJ_per_mol": -32.2}, {"hydrogen_bonds_given_to_the_outer_waters": 0, "hydrogen_bonds_taken_from_them": 4, "ωB97M-V_charge_on_them_e": -0.27, "ωB97M-V_chemical_potential_less_that_with_no_outer_waters_kJ_per_mol": -30.5}, {"hydrogen_bonds_given_to_the_outer_waters": 0, "hydrogen_bonds_taken_from_them": 4, "ωB97M-V_charge_on_them_e": -0.26, "ωB97M-V_chemical_potential_less_that_with_no_outer_waters_kJ_per_mol": -31.9}]}, {"species": "[SbCl₆]⁻", "spin": "singlet", "coordination_number": 6, "shape": "octahedral", "bonds_to_the_centre": [{"donor": "Cl", "B3LYP-D4_lengths_Å": [2.429, 2.429, 2.43, 2.43, 2.43, 2.43], "ωB97M-V_bond_orders": [0.62, 0.62, 0.62, 0.62, 0.62, 0.62]}], "ωB97M-V_charges_e": {"Sb": 1.58, "Cl, on average": -0.43}, "ωB97M-V_levels_eV": {"highest filled": -10.61, "lowest empty": -2.307}, "ωB97M-V_dipole_D": 0.01, "ωB97M-V_SMD_solvation_energy_kJ_per_mol": -162.6, "CCSD_T1_diagnostic": 0.0114, "B3LYP-D4_zero_point_energy_kJ_per_mol": 18.0, "B3LYP-D4_symmetric_stretch_of_the_bonds_to_the_centre_cm⁻¹": 302, "symmetry_number": 24, "searched": {"relaxations by the learned potential": 176, "constitutions ranked by DFT": 1, "forms that DFT began to relax": 2}, "B3LYP-D4_harmonic_wavenumbers_cm⁻¹": "104 104 105 157 158 158 165 165 165 257 258 302 305 305 305", "B3LYP-D4_atoms_Å": "Sb 0.000 0.000 0.000; Cl 0.478 2.356 0.351; Cl 2.308 -0.548 0.528; Cl -0.592 -0.229 2.345; Cl 0.592 0.228 -2.345; Cl -0.478 -2.356 -0.352; Cl -2.308 0.546 -0.529", "its_clusters_with_outer_waters": [{"hydrogen_bonds_given_to_the_outer_waters": 0, "hydrogen_bonds_taken_from_them": 4, "ωB97M-V_charge_on_them_e": -0.12, "B3LYP-D4_bonds_to_the_centre_Å": {"Cl": [2.417, 2.418, 2.43, 2.431, 2.433, 2.436]}, "ωB97M-V_chemical_potential_less_that_with_no_outer_waters_kJ_per_mol": 41.5}], "the_first_cluster's_B3LYP-D4_atoms_Å": "Sb 0.000 0.000 0.000; Cl -1.930 1.425 0.297; Cl 1.250 1.370 1.570; Cl -0.745 -1.408 1.837; Cl 0.762 1.411 -1.834; Cl 1.928 -1.424 -0.315; Cl -1.255 -1.374 -1.567; O 4.578 -0.545 2.072; H 4.016 -1.320 2.339; H 4.064 -0.086 1.389; O 6.657 -1.575 0.586; H 5.966 -1.202 1.186; H 7.467 -1.088 0.800; O 1.625 -0.598 4.412; H 2.446 -0.051 4.523; H 1.187 -0.210 3.637; O 4.001 0.745 4.475; H 3.927 1.704 4.355; H 4.297 0.397 3.601; O 7.142 0.488 -3.603; H 6.613 -0.010 -2.926; H 8.035 0.543 -3.233; O -0.413 -0.124 6.204; H 0.386 -0.289 5.648; H -0.155 0.584 6.813; O 3.025 -2.567 3.026; H 2.449 -2.959 2.352; H 2.435 -1.979 3.554; O -2.123 0.821 4.203; H -1.536 0.499 4.926; H -1.847 0.310 3.427; O 5.503 -0.721 -1.793; H 5.953 -1.036 -0.974; H 4.969 0.050 -1.502; O -2.806 1.037 -3.525; H -2.383 0.361 -2.970; H -2.537 1.875 -3.118; O 5.667 2.851 -3.124; H 5.080 2.506 -2.420; H 6.235 2.081 -3.347; O 4.080 1.612 -1.108; H 3.121 1.561 -1.265; H 4.167 1.948 -0.202"}], "run_times": ["a search by a learned potential (OrbMol-v2, with a cheap continuum), with single points and forces by B3LYP-D4 in C-PCM water in PySCF, 2 runs (7 to 9 atoms): 61 to 127 s each on 8 vCPUs (AMD EPYC, Intel Xeon).", "relaxation of the likeliest forms by B3LYP-D4 in C-PCM water, in PySCF, 2 runs (7 to 9 atoms): 43 to 358 s each on 8 vCPUs (AMD EPYC, Intel Xeon).", "a search by a learned potential (OrbMol-v2, with a cheap continuum), with single points by B3LYP-D4 in C-PCM water in PySCF (3 atoms): 18 s on 8 vCPUs (AMD EPYC).", "relaxation of the likeliest forms by B3LYP-D4 in C-PCM water, in PySCF (3 atoms): 17 s on 4 vCPUs (AMD EPYC).", "vibrations by B3LYP-D4 in C-PCM water, in PySCF (3 atoms): 5 s on 4 vCPUs (AMD EPYC).", "def2-TZVPD single points in PySCF, in four functionals in SMD water, and in ωB97M-V also in C-PCM and a vacuum, 6 runs (1 to 9 atoms): 9 to 267 s each on 4 vCPUs (AMD EPYC, Intel Xeon).", "vibrations by B3LYP-D4 in C-PCM water, in PySCF, 2 runs (7 to 9 atoms): 97 to 136 s each on 16 vCPUs (AMD EPYC, Intel Xeon).", "a search of outer waters by a learned potential (OrbMol-v2, with a cheap continuum), 5 runs (37 to 45 atoms): 419 to 739 s each on 32 vCPUs (AMD EPYC, Intel Xeon).", "relaxation with outer waters by B3LYP-D4 in C-PCM water, in PySCF, 5 runs (37 to 45 atoms): 310 to 2,077 s each on 16 vCPUs (AMD EPYC, Intel Xeon).", "single point by B3LYP-D4 in C-PCM water, in PySCF (1 atoms): 11 s on 4 vCPUs (AMD EPYC).", "vibrations with outer waters by B3LYP-D4 in C-PCM water, in PySCF, 5 runs (37 to 43 atoms): 642 to 2,096 s each on 32 vCPUs (AMD EPYC).", "def2-TZVPD single points in PySCF, in three functionals in SMD water, 3 runs (37 atoms): 535 to 639 s each on 8 vCPUs (AMD EPYC, Intel Xeon).", "def2-TZVPD single points in PySCF, in three functionals in SMD water (43 atoms): 1,412 s on 16 vCPUs (AMD EPYC)."]}